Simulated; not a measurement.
{"formula": "CuHgF4", "space_group": "I4/mcm", "property": "altermagnetism and spin splitting", "method": {"name": "r²SCAN+U (U = 3 eV on Cu)", "program": "dft", "known_error": "Its classing of a given order agreed with a second analysis for all 137 antiferromagnets in our tests, so it is as sure as the calculated order and structure."}, "notes": ["The values leave out spin–orbit coupling.", "The remaining notes are on the crystal's structure and ground state.", "In our tests on five chlorides and bromides, the gap in r²SCAN with a U was up to 1.5 eV too narrow. We have tested no fluoride, whose gap may be several eV too narrow.", "With spin–orbit coupling a gap in r²SCAN+U is usually too narrow, so it needn't be nearer the real one than the gap without.", "r²SCAN+U can choose the wrong magnetic order, or give one to a crystal that really has none."], "caution": "The crystal's structure or ground state is in some doubt; see the notes after the results.", "values": {"is_altermagnet": false, "largest_spin_moment_within_a_sphere_μB": 0.79, "best_other_order_less_best_altermagnet_meV_per_magnetic_atom": -1.1}, "structure": {"cell": {"a": 5.432, "c": 10.458}, "sites": [["Cu", "4d", 0, 0.5, 0], ["Hg", "4a", 0, 0, 0.25], ["F", "16l", 0.1795, 0.6795, 0.1249]], "relaxed_in": "r²SCAN+U (U = 3 eV on Cu)", "starting_structure": "a calculated one, made by putting other elements into a structure from the Materials Project or the Crystallography Open Database and relaxing it with the learned potential PET-OMat"}, "ground_state": {"method": "r²SCAN+U", "program": "dft", "energy_above_hull_meV_per_atom": 0, "magnetic_order": "antiferromagnetic"}, "notes_on_the_results": {"notes": ["In the calculated order, spins are parallel out to 3.84 Å, and opposed in all of the Cu–Cu pairs at 5.23 Å and in none at 5.43 Å. The real crystal's pattern can be another.", "It isn't an altermagnet, since a translation takes one spin's atoms to the other's, which makes the two spins' bands the same at every k-point. Of the orders that were searched, the best altermagnet lies 1.1 meV per Cu higher. That compares the best order of each sort on the structure and k-points of the search's rougher runs, and so leaves out what each gains by relaxing.", "The remaining notes are on the crystal's structure and ground state.", "The ground state's band edges weren't searched for again with spin–orbit coupling, so its gap with that may be too wide."]}}